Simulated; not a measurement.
{"formula": "Ag2MnTi2S6", "space_group": "P-31m", "property": "band gap and magnetic moments under pressure", "method": {"name": "r²SCAN, from cells of slightly less and more volume with the shape and atoms relaxed, at 0 K", "program": "dft", "known_error": "In our tests of r²SCAN on nine mostly stiff crystals without moments, the gap's dE/d ln V was on average 1.0 eV from the measured one and its dE/dP 7 meV per GPa, though a soft crystal's error per GPa can be many times that, and those tests say nothing of a magnet's slopes."}, "notes": ["The remaining notes are on the crystal's structure and ground state.", "r²SCAN can choose the wrong magnetic order, or give one to a crystal that really has none."], "caution": "The crystal's structure or ground state is in some doubt; see the notes after the results.", "values": {"gap_slope_with_pressure_meV_per_GPa": -57.2, "gap_slope_with_log_volume_eV": 3.49, "least_direct_gap_slope_with_log_volume_eV": 2.61, "log_moment_slope_with_log_volume": 0.18, "hydrostatic_bulk_modulus_GPa": 60.9}, "structure": {"cell": {"a": 6.156, "c": 6.41}, "sites": [["Ag", "2c", "1/3", "2/3", 0], ["Mn", "1b", 0, 0, 0.5], ["Ti", "2d", "1/3", "2/3", 0.5], ["S", "6k", 0.3399, 0, 0.2846]], "relaxed_in": "r²SCAN", "starting_structure": "a calculated one from the Alexandria database"}, "ground_state": {"method": "r²SCAN", "program": "dft", "energy_above_hull_meV_per_atom": 30, "band_gap_eV": 0.29, "magnetic_order": "antiferromagnetic"}, "notes_on_the_results": {"notes": ["With 1% less and more volume (steps of 0.01 in ln V), and the shape and atoms relaxed, in the same magnetic order, the pressure changes by +0.62 and −0.60 GPa, which is a bulk modulus of 60.9 GPa. Each 1% of volume changes a by 0.28% and c by 0.44%.", "The r²SCAN gap changes by −35 meV when squeezed and by +35 meV when stretched, so dE/d ln V is 3.49 eV and dE/dP is −57.2 meV per GPa.", "The least direct gap changes by −25 meV when squeezed and by +27 meV when stretched, so its dE/d ln V is 2.61 eV and its dE/dP is −42.9 meV per GPa.", "The integral of the spin density's size, which is 0.44 μB per atom, changes by −0.19% when squeezed and by +0.18% when stretched, so d ln m/d ln V is 0.18.", "The remaining notes are on the crystal's structure and ground state.", "The crystal's relaxation moved far from the starting structure.", "The crystal's relaxation began in space group C2/m with 11 atoms in the primitive cell, and ended within 0.03 Å of the higher symmetry of space group P-31m.", "Calculated moments can open a gap as narrow as this crystal's in one that is really a metal, as r²SCAN's do in TaSe₂, though a real gap may also be wider."]}, "run_times": {"this_property": ["r²SCAN relaxation in a fixed cell, 7 runs (22 atoms, 96 k-points, spin-polarised): from 26 s (1 step) to 72 s (4 steps) on 16 vCPUs (AMD EPYC), summing to 5.5 min.", "r²SCAN single point with band energies, 3 runs (22 atoms, 96 k-points, bands at 105 k-points, spin-polarised): 52 to 56 s each on 16 vCPUs (AMD EPYC), summing to 2.7 min.", "Together these used 2.2 vCPU-hours."]}}